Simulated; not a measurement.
{"formula": "Sr2MgH6", "space_group": "P-3m1", "property": "point defect", "of": {"defect": "interstitial H"}, "method": {"name": "r²SCAN supercell at one k-point, searched from several starting structures in PBEsol, corrected for its size, and set against HSE06's band edges", "program": "VASP 6.6.1, with our DFT code for the band edges and the permittivity, and pydefect 0.10.1 for the correction", "known_error": "Hydrogen's levels were 0.07 eV from measured ones on average in eight semiconductors, though in wide gaps it came out deep where a shallow state is also seen; formation energies were 0.5 eV off for Schottky and Frenkel pairs, nearly all in halides, and a like calculation of neutral oxygen vacancies was 0.8 eV off."}, "notes": ["Charges from +1 to −1 were calculated, in a supercell of 54 atoms whose images lie 9.5 Å apart. There, at one mean-value k-point, away from Γ, VASP relaxed ten defect structures with PBEsol, and then, with r²SCAN, the best at each charge that the defect held. A relaxation stops, often at its first step in the second functional, once it is predicted to gain under 4 meV more in the first or 8 meV in the second, and that gain is counted. One that runs out of steps may have up to 50 meV left. The size correction (after Kumagai and Oba) uses a static permittivity of 11.9 to 17.2 by axis.", "Only its likeliest places were calculated, so a lower one may have been missed. Only the nearest neighbours are listed, so longer bonds may be left out. HSE06 often makes so wide a gap too narrow, by a few tenths of an eV or, in the widest, by over 2 eV, so levels may lie further from one edge or both than is given, and one just inside the true gap may be missed. The edges' error also passes into the formation energies of charged states, and of those with a shallow or localised carrier.", "The remaining notes are on the crystal's structure and ground state.", "The gap in r²SCAN is typically 20 to 30% too narrow, by our tests."], "caution": "Some of these results are doubtful; see the notes after them.", "values": {"host_band_gap_eV": 3.72, "stable_charges": [1, -1], "transition_levels": [{"charges": "+1/-1", "above_valence_band_eV": 2.46, "below_conduction_band_eV": 1.27}], "formation_energy_with_fermi_level_at_valence_band_top_eV": {"+1": -0.52, "-1": 4.4}, "formation_energy_with_fermi_level_in_mid_gap_eV": 1.35, "growth_for_these_energies": {"chemical_potentials_from_elements_at_0_K_eV": {"H": -0.47}, "in_equilibrium_with": ["elemental Mg", "solid SrH₂ from the Materials Project", "solid SrMgH₄ from the Materials Project"]}}, "structure": {"cell": {"a": 5.471, "c": 4.187}, "sites": [["Sr", "2d", "1/3", "2/3", 0.2636], ["Mg", "1a", 0, 0, 0], ["H", "6i", 0.1767, 0.8233, 0.7652]], "relaxed_in": "r²SCAN", "starting_structure": "a calculated one from the Materials Project"}, "ground_state": {"method": "r²SCAN", "program": "our DFT code", "energy_above_hull_meV_per_atom": 5, "magnetic_order": "none"}, "notes_on_the_results": {"notes": ["Aligned by the mean electrostatic potential, HSE06's valence-band top lies 0.38 eV below r²SCAN's, and its conduction-band bottom 0.06 eV above r²SCAN's, whose gap is 3.28 eV with the supercell's settings. Unless it is said below, a deep level stays put while those edges move, so its depth changes by that edge's shift.", "The level (+1/−1) takes more than one electron at once (negative U), and there the charge 0 lies 0.10 eV higher with its electron self-trapped (and its self-interaction taken out).", "At a charge of −1, it has 1 H at 1.86 Å, 1 Mg at 2.01 Å and 1 Sr at 2.12 Å, and one H atom has moved 0.9 Å away from it. At a charge of +1, it has 1 H at 0.79 Å.", "By these energies the crystal can't form from H₂ at 1000 K and 1 bar (−0.71 eV for H), so, of the growths that its competing phases allow, the one that needs the least of that gas is taken, whether or not it is the best. These energies put the crystal 5 meV per atom above its competing phases of other formulas, which is within the functional's error, so it is taken as level with them, which narrows the chemical potentials' range or fixes them. From H₂ gas at 1000 K and 1 bar, whatever else that would form, H⁺ costs −0.27 eV with the Fermi level at the valence-band top.", "These further numbers aren't settled. The distortion that traps the electron costs 1.83 eV, so that its light would peak at 0.73 eV.", "With the Fermi level at the valence-band top, the formation energy is 2.04 eV at a charge of 0. By these runs that charge is never stable.", "With the Fermi level less than 0.52 eV above the valence-band top its energy is below zero, so it would form until it had pushed the Fermi level back."]}, "run_times": {"this_property": ["Our DFT code, r²SCAN single point (9 atoms, 150 k-points): 7 s on 4 vCPUs (Intel Xeon).", "Our DFT code, HSE06 single point with band energies (9 atoms, 60 k-points, bands at 2 k-points): 7 s on 16 vCPUs (Intel Xeon).", "Our DFT code, r²SCAN single point with band energies (9 atoms, 189 k-points, bands at 4 k-points): 6 s on 4 vCPUs (Intel Xeon).", "Our DFT code, r²SCAN DFPT Γ-point phonons, permittivity and Born charges with their ground state (9 atoms, 150 k-points, further k-points of its own for the field's response): 10 s on 16 vCPUs (AMD EPYC).", "pydefect, finite-size charge corrections, 14 runs: 2 to 4 s each on 4 vCPUs (AMD EPYC), summing to 37 s.", "Its runs, timed or not, include those on the perfect crystal, and any on an element, but not those behind its hull of competing phases."]}}